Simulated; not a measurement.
{"formula": "Ba4Hf3O10", "space_group": "I4/mmm", "property": "point defect", "of": {"defect": "Hf on Ba's site", "site": ["Ba", "4e", 0, 0, 0.2963]}, "method": {"name": "HSE06 supercell at one k-point, with the atoms held where r²SCAN left them after a search in PBEsol, and corrected for its size", "program": "VASP 6.6.1, with our DFT code for the band gap and the permittivities, and pydefect 0.10.1 for the correction", "known_error": "This sort of defect wasn't checked systematically, but donors' levels deeper than 0.1 eV were 0.3 eV from measured ones on average, and anion vacancies' 0.5 eV."}, "notes": ["Charges from +2 to 0 were calculated, in a supercell of 85 atoms whose images lie 9.3 Å apart. There, at one mean-value k-point, away from Γ, VASP relaxed eleven defect structures with PBEsol, and then, with r²SCAN, the best at each charge that the defect held. A relaxation stops, often at its first step in the second functional, once it is predicted to gain under 4 meV more in the first or 8 meV in the second, and that gain is counted. One that runs out of steps may have up to 50 meV left. The size correction (after Kumagai and Oba) uses a static permittivity of 24 to 35 by axis. Of two sites it is on the one that is lowest at a charge of +2, by 1.59 eV in PBEsol. Its other charges were started only there, and on another site its levels may differ.", "The remaining notes are on the crystal's structure and ground state.", "The gap in r²SCAN is typically 20 to 30% too narrow, by our tests."], "caution": "Some of these results are doubtful; see the notes after them.", "structure": {"cell": {"a": 4.175, "c": 30.163}, "sites": [["Ba", "4e", 0, 0, 0.2963], ["Ba", "4e", 0, 0, 0.4312], ["Hf", "2a", 0, 0, 0], ["Hf", "4e", 0, 0, 0.1394], ["O", "4c", 0, 0.5, 0], ["O", "4e", 0, 0, 0.0693], ["O", "4e", 0, 0, 0.2082], ["O", "8g", 0, 0.5, 0.1386]], "relaxed_in": "r²SCAN", "starting_structure": "a calculated one from the Alexandria database"}, "values": {"host_band_gap_eV": 5.19, "stable_charges": null, "transition_levels": [{"charges": "+2/0", "above_valence_band_eV": null, "below_conduction_band_eV": null}]}, "ground_state": {"method": "r²SCAN", "program": "our DFT code", "energy_above_hull_meV_per_atom": 0, "magnetic_order": "none"}, "notes_on_the_results": {"notes": ["VASP then ran HSE06 on two of the defect's structures and on the perfect cell, with the atoms held. Those are the states that were stable in r²SCAN or might become so, and the hybrid hasn't tested any other charge. The valence-band top is the perfect cell's highest level, moved by r²SCAN's step from its k-point to the true top, and the gap of 5.2 eV is HSE06's by our DFT code. These values leave out spin–orbit coupling, which narrows the ground state's gap by 0.04 eV.", "As the Fermi level rises through the gap, the defect's charge seems to go from +2 to 0. (+2/0) isn't settled: at a charge of +1, the search for a trapped electron found only one that has at most a quarter of its orbital on any one atom, and whose depth this method can't give. Such a carrier can still be a small polaron that one atom shares with its neighbours. By r²SCAN or r²SCAN+rVV10, with the self-interaction taken out, most that we examined had over two thirds of their orbital on seven atoms. Whatever that state's energy, the charges +2 and 0 cross 4.51 eV above the valence-band top and 0.68 eV below the conduction-band bottom. The charge of 0 may not be stable at all, since the state at a charge of +1 may lie lower. No negative state was found to be stable in the gap.", "Counting from the valence-band top, the study from r²SCAN's energies, in the same gap, has (+2/0) unsettled at 4.53 eV.", "At a charge of +2, it has 5 O at 1.95 to 2.15 Å, where Ba had 9 O at 2.66 to 2.96 Å (of which 4 O are now 3.36 Å away), and lies 0.3 Å off the site, and 4 O atoms have moved 0.8 Å towards the defect's site. At a charge of 0, it has 4 O at 2.02 to 2.34 Å, where Ba had 9 O at 2.66 to 2.96 Å (of which 5 O are now 3.54 to 4.03 Å away), and lies 1.0 Å off the site.", "Where Hf has a partly filled d or f shell, its levels are less sure, since its structures and spins are r²SCAN's, and a hybrid too can misplace such a shell. No run was made at a negative charge, since the search stops where PBEsol shows no level of the defect's own for more electrons, so such a state isn't ruled out.", "Places off the site weren't searched at a charge of +2, and so small an ion may lie lower at one. Only the nearest neighbours are listed, so longer bonds may be left out.", "HSE06 often makes so wide a gap too narrow, by a few tenths of an eV or, in the widest, by over 2 eV, so levels may lie further from one edge or both than is given, and one just inside the true gap may be missed."]}, "run_times": {"this_property": ["Our DFT code, r²SCAN single point (17 atoms, 49 k-points): 12 s on 4 vCPUs (AMD EPYC).", "Our DFT code, HSE06 single point with band energies (17 atoms, 25 k-points, bands at 3 k-points): 51 s on 16 vCPUs (AMD EPYC).", "Our DFT code, r²SCAN single point with band energies (17 atoms, 81 k-points, bands at 4 k-points): 15 s on 4 vCPUs (AMD EPYC).", "Our DFT code, r²SCAN DFPT Γ-point phonons, permittivity and Born charges with their ground state (17 atoms, 49 k-points, further k-points of its own for the field's response): 48 s on 16 vCPUs (AMD EPYC).", "pydefect, finite-size charge corrections, 16 runs: 2 to 11 s each on 4 vCPUs (AMD EPYC), summing to 67 s.", "Its runs, timed or not, include those on the perfect crystal, and the semilocal search for the defect's structures."]}}